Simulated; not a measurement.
{"formula": "La2Pd9Sb3", "space_group": "Cmcm", "property": "Mössbauer parameters", "of": {"nucleus": "121Sb"}, "method": {"name": "r²SCAN", "program": "dft", "known_error": "In our tests its isomer shifts missed 16 measured ones by 0.5 mm/s on average, and its quadrupole couplings missed 83 measured ones of various elements, three of them Sb's, by 10% in the median."}, "notes": ["The parameters are for atoms at rest. Velocities are for the γ ray of 37.13 keV. The coupling is eQVzz, for the ground level's tabulated quadrupole moment Q of −543 mb (Stone, IAEA, INDC(NDS)-0833, 2021). A site's number counts its element's sites in the structure's order.", "The isomer shift is against InSb, from the density at the nucleus by a straight line that is fitted to the measured shifts of 16 sites. In our tests that line put InSb itself at +0.47 mm/s, and not at zero. How well it ranks similar crystals hasn't been tested.", "Spin–orbit coupling is left out, which can move the gradients at and beside Sb. In our tests it moved some heavy elements' by next to nothing, and Bi's in Bi₂Se₃ by over half."], "values": {"sites": {"Sb1": {"isomer_shift_mm_per_s": 2.09, "quadrupole_coupling_mm_per_s": 5.28, "Vzz_1e21_V_per_m2": -12.0, "asymmetry": 0.71, "Vzz_axis": "at 67° to its shortest bond (to Pd)"}, "Sb2": {"isomer_shift_mm_per_s": 2.26, "quadrupole_coupling_mm_per_s": 3.07, "Vzz_1e21_V_per_m2": -7.01, "asymmetry": 0.58, "Vzz_axis": "at 37° to its shortest bond (to Pd)"}}, "mean_isomer_shift_mm_per_s": 2.21}, "structure": {"cell": {"a": 13.918, "b": 8.123, "c": 9.419}, "sites": [["La", "8g", 0.1548, 0.1735, 0.25], ["Pd", "4c", 0, 0.8542, 0.25], ["Pd", "8f", 0, 0.3333, 0.0247], ["Pd", "8g", 0.0975, 0.5413, 0.25], ["Pd", "16h", 0.1703, 0.1724, 0.5842], ["Sb", "4a", 0, 0, 0], ["Sb", "8e", 0.323, 0, 0]], "relaxed_in": "r²SCAN", "starting_structure": "a calculated one from the Alexandria database"}, "ground_state": {"method": "r²SCAN", "program": "dft", "energy_above_hull_meV_per_atom": 0, "magnetic_order": "none"}, "notes_on_the_results": {"notes": ["By Löwdin's projections, Sb1's valence shell holds 1.50 s and 3.52 p electrons, of which the p orbital along the axis of Vzz holds 1.24 electrons, and the two across it 1.14 each on average; Sb2's valence shell holds 1.49 s and 3.46 p electrons, of which the p orbital along the axis of Vzz holds 1.18 electrons, and the two across it 1.14 each on average. These counts move charge from anions to cations, so they compare only between sites with like neighbours, and to about 0.03 electron. In our tests an imbalance of under 0.2 electron followed the gradient poorly. In a few test crystals an s electron was worth about −19 mm/s of shift, and a p electron +1."]}, "run_times": {"this_property": ["r²SCAN single point with electric field gradients, 2 runs (28 atoms): 43 s (90 k-points) and 95 s (192 k-points) on 16 vCPUs (Intel Xeon).", "r²SCAN single point (28 atoms, 180 k-points): 2.0 min on 16 vCPUs (Intel Xeon).", "Together these used 69 vCPU-minutes."]}}